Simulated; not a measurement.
{"formula": "CuZn2", "space_group": "Cmcm", "property": "plasma frequency and Fermi velocity", "method": {"name": "r²SCAN", "program": "The DFT code and BoltzTraP2 26.3.1", "known_error": "In our tests on 28 metals, its plasma frequencies missed the measured ones by 13% in the median and were mostly too high, most of all in the magnets Fe and FeSn, at 1.7 and 2.6 times the measured."}, "notes": ["BoltzTraP2 interpolated the bands from 2937 irreducible k-points. The sums over the Fermi surface are at 300 K, without spin–orbit coupling. The plasma frequency is Drude's, unscreened. All electrons are taken to have one mean free path λ, which isn't calculated. Correlations that make electrons heavier are left out."], "structure": {"cell": {"a": 2.656, "b": 13.875, "c": 4.232}, "sites": [["Cu", "4c", 0, 0.0562, 0.25], ["Zn", "4c", 0, 0.3981, 0.25], ["Zn", "4c", 0, 0.7176, 0.25]], "relaxed_in": "r²SCAN", "starting_structure": "a calculated one from the Open Quantum Materials Database"}, "values": {"plasma_frequency_eV": 9.05, "rms_fermi_velocity_1e5_m_per_s": 13.0, "resistivity_times_mean_free_path_1e-16_ohm_m2": 8.06, "lowest_plasma_frequency_eV": 8.71, "highest_plasma_frequency_eV": 9.3, "resistivity_times_mean_free_path_along_best_axis_1e-16_ohm_m2": 7.78, "resistivity_times_mean_free_path_along_worst_axis_1e-16_ohm_m2": 8.41}, "ground_state": {"method": "r²SCAN", "program": "dft", "energy_above_hull_meV_per_atom": 34, "magnetic_order": "none"}, "notes_on_the_results": {"notes": ["The plasma frequency is 9.30 eV along b, 9.13 along c and 8.71 along a, with a root mean square of 9.05. On their own k-mesh, these sums have 0.24 states per eV and atom at the Fermi level.", "The resistivity times λ is 7.78 × 10⁻¹⁶ Ω m² along b, 8.00 along c and 8.41 along a, with a harmonic mean of 8.06.", "The remaining notes are on the crystal's structure and ground state.", "Another structure of this formula, one from Alexandria in space group Pnma, lies 10 meV per atom below the crystal."]}, "run_times": {"this_property": ["r²SCAN single point with band energies, 4 runs (6 atoms, 560 k-points): from 20 s (bands at 186 k-points) to 32 s (bands at 320 k-points) on 4 vCPUs (Intel Xeon), summing to 95 s.", "r²SCAN single point with band energies, 4 runs (6 atoms, 560 k-points): from 9 s (bands at 429 k-points) to 16 s (bands at 1,469 k-points) on 16 vCPUs (Intel Xeon), summing to 50 s.", "BoltzTraP2, band interpolation and Boltzmann transport, 4 runs (6 atoms, 4 bands): from 7 s (429 irreducible k-points) to 49 s (2,937 irreducible k-points) on 4 vCPUs (AMD EPYC), summing to 75 s.", "Together these used 25 vCPU-minutes."]}}